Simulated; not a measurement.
{"formula": "BaNiAuGa2", "space_group": "P4/nmm", "property": "relaxed structure and formation energy", "method": {"name": "r²SCAN", "program": "our DFT code", "known_error": "On alloys and other crystals with few anions or none in our tests, it missed measured formation enthalpies by 0.05 eV per atom and volumes by 1.5% on average. Its competing phases and elements may have used any of our builds. Put on one zero, their energies agreed within 0.13 meV per atom in nine of ten, but about one magnetic run in fifty ended in another state."}, "notes": ["A learned potential took the relaxation's first steps, and DFT finished it. No distortion of lower symmetry was looked for, except any that an order of spins or orbitals brings, so the crystal may be unstable against one.", "The values with spin–orbit coupling rest on a further run, with no atom moved. All the others leave it out. In our tests on six compounds, our DFT code and VASP differed by 0.01 eV per atom on average in the coupling's effect on the formation energy.", "The hull is built from a list of measured and predicted phases of these elements, in the same method. Most of those were relaxed by a learned potential and then loosely by DFT, which in a few left the potential's cell as it was.", "In our tests the cohesive energies of 22 transition metals missed by 0.4 eV per atom on average, and a compound carries its elements' errors in proportion.", "The states at the Fermi level are averaged over about 0.1 eV.", "A label such as Ga1 counts that element's sites, in the structure's order.", "Our list of phases has no other structure of this formula, so none was compared."], "structure": {"origin_choice": 2, "cell": {"a": 4.442, "c": 10.715}, "sites": [["Ba", "2c", 0.25, 0.25, 0.2359], ["Ni", "2a", 0.75, 0.25, 0], ["Au", "2c", 0.25, 0.25, 0.6346], ["Ga", "2b", 0.75, 0.25, 0.5], ["Ga", "2c", 0.25, 0.25, 0.9089]], "relaxed_in": "r²SCAN", "before_relaxation": {"source": "a calculated one from the Open Quantum Materials Database", "space_group": "P4/nmm", "origin_choice": 2, "cell": {"a": 4.515, "c": 10.686}, "sites": [["Ba", "2c", 0.25, 0.25, 0.235], ["Ni", "2a", 0.75, 0.25, 0], ["Au", "2c", 0.25, 0.25, 0.6378], ["Ga", "2b", 0.75, 0.25, 0.5], ["Ga", "2c", 0.25, 0.25, 0.9077]]}}, "values": {"formation_energy_eV_per_atom": -0.479, "energy_above_hull_meV_per_atom": 124, "cohesive_energy_eV_per_atom": 3.64, "band_gap_eV": 0.0, "states_at_fermi_level_per_eV_per_atom": 0.52, "unenhanced_sommerfeld_coefficient_mJ_per_K2_per_mol_of_atoms": 1.23, "density_g_per_cm3": 8.36, "volume_Å3_per_atom": 21.15, "magnetic_order": "none", "formation_energy_with_spin_orbit_eV_per_atom": -0.489, "band_gap_with_spin_orbit_eV": 0.0, "states_at_fermi_level_with_spin_orbit_per_eV_per_atom": 0.54, "dimensions_of_bonding": 3, "is_polar": false, "nearest_neighbours_Å": {"Ni–Ga": 2.43, "Au–Ga": 2.65, "Ba–Ni": 3.36}, "neighbours": {"Ba": "4 Ni at 3.36 Å, 4 Au at 3.43 Å and 9 Ga (5 at 3.50 and 4 at 3.60 Å)", "Ni": "4 Ga at 2.43 Å, 4 Ni at 3.14 Å and 4 Ba at 3.36 Å", "Au": "5 Ga (4 at 2.65 and 1 at 2.94 Å) and 4 Ba at 3.43 Å", "Ga1": "4 Au at 2.65 Å, 4 Ga at 3.14 Å and 4 Ba at 3.60 Å [distorted cuboctahedron]", "Ga2": "4 Ni at 2.43 Å, 1 Au at 2.94 Å and 5 Ba at 3.50 Å"}, "lowest_mixture_of_other_formulas": [{"formula": "BaAuGa", "space_group": "P2_13", "share_of_atoms": 0.6, "formation_energy_eV_per_atom": -0.738, "structure_is_from": "OQMD"}, {"formula": "NiGa", "space_group": "P6/mmm", "share_of_atoms": 0.4, "formation_energy_eV_per_atom": -0.402, "structure_is_by_analogy": true}], "energy_above_that_mixture_meV_per_atom": 124}, "notes_on_the_results": {"notes": ["The formation energy is relative to bcc Ba, ferromagnetic fcc Ni, fcc Au and α-Ga.", "The NiGa in the mixture lies 41 meV per atom below a measured form, which is in space group Pm-3m (COD 1523760).", "No lower state came from starting with parallel or opposed spins."]}, "run_times": {"relaxation_and_ground_state": ["The learned potential PET-OMat, first guess at the structure, which DFT may not use (10 atoms): 7 s on 4 vCPUs (Intel Xeon).", "Our DFT code, r²SCAN single point, 8 runs: from 12 s (10 atoms, 144 k-points, light settings) to 86 s (20 atoms, 72 k-points, spin-polarised, light settings) on 4 vCPUs (Intel Xeon), summing to 4.2 min.", "Our DFT code, r²SCAN single point, 2 runs (20 atoms, 72 k-points, spin-polarised, light settings): 12 to 27 s each on 16 vCPUs.", "Our DFT code, r²SCAN relaxation (10 atoms, 196 k-points, 7 steps): 9 s on 16 vCPUs (AMD EPYC).", "Our DFT code, r²SCAN single point with band energies (10 atoms, 200 k-points, bands at 121 k-points): 14 s on 16 vCPUs (Intel Xeon).", "Our DFT code, r²SCAN single point with density of states (10 atoms, 147 k-points, 1,176-point k-mesh for the density of states): 8 s on 16 vCPUs (AMD EPYC).", "Our DFT code, r²SCAN+SOC single point with density of states (10 atoms, 147 k-points, 1,176-point k-mesh for the density of states): 26 s on 16 vCPUs (AMD EPYC).", "Together these used 43 vCPU-minutes."]}}